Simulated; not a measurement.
{"formula": "CuAuSb3", "space_group": "P-6c2", "property": "optical response and colour of a metal", "method": {"name": "r²SCAN", "program": "dft", "known_error": "In our tests on 21 metals, its reflectance near 633 nm missed the measured one by 4 percentage points in the median, but by 19 to 28 in copper, TiN and AuAl₂, and in an earlier test by 38 in VN."}, "notes": ["The spectrum is that of independent particles, without local fields or spin–orbit coupling. The free electrons' damping isn't calculated, but taken as 0.1 eV. The transitions between bands are smeared by 0.1 eV, and their lifetimes, which would smooth peaks and dips, are left out.", "A reflectance is a flat surface's at normal incidence, and the colour is that of its mirror reflection in daylight. They and ε are means over polarisations. The film is free-standing and has that mean ε, and the sunlight is AM1.5G. The sphere is far smaller than the wavelength, and a value for a range is a mean over photon energy.", "r²SCAN puts the filled d bands of Cu and Au too high, so any transitions from them begin too low, in a true metal by some tenths of an eV.", "The lowest plasmon is taken as the first energy at which ε₁ rises through zero with an ε₂ under 2, or under 5 if that zero is sharp. The strongest peak of energy loss can lie far higher. Over 8 eV ε₁ often grazes zero, so the plasmon can be many eV wide, and another zero could have counted. Its energy hasn't been tested against measurement."], "values": {"unscreened_plasma_energy_of_free_electrons_eV": 5.88, "least_unscreened_plasma_energy_over_polarisations_eV": 5.71, "polarisation_of_plasmon_and_onset": "none, as they are those of the mean ε", "lowest_plasmon_eV": 15.29, "interband_onset_eV": null, "reflectance_percent": {"450 nm": 66, "550 nm": 76, "633 nm": 79, "650 nm": 80}, "permittivity_at_633_nm": {"ε1": -23, "ε2": 18}, "interband_ε2": {"0.5 eV": 144, "0.75 eV": 103, "1 eV": 70, "1.25 eV": 52, "1.5 eV": 35, "2 eV": 18, "3 eV": 13, "5 eV": 4.9}, "plasmonic_quality_−ε1/ε2_at_633_nm": 1.2, "colour_CIELAB": {"L*": 90, "a*": -1, "b*": 7, "C*": 7}, "sunlight_absorbed_by_an_opaque_piece_percent": 22, "daylight_through_a_10_nm_film_percent": 21, "width_of_hyperbolic_range_eV": 0.0, "absorption_of_a_small_sphere_in_water_um2_per_um3": {"400 to 700 nm": 13, "700 to 1350 nm": 1.9}, "mean_interband_ε2_from_800_to_2500_nm": 75}, "structure": {"cell": {"a": 6.934, "c": 5.434}, "sites": [["Cu", "2a", 0, 0, 0], ["Au", "2c", "1/3", "2/3", 0], ["Sb", "6k", 0.3649, 0.0579, 0.25]], "relaxed_in": "r²SCAN", "starting_structure": "a calculated one from the Alexandria database"}, "ground_state": {"method": "r²SCAN", "program": "dft", "energy_above_hull_meV_per_atom": 136, "magnetic_order": "none"}, "notes_on_the_results": {"notes": ["The free electrons' plasma energy is 5.88 eV (5.7 across c and 6.2 along c). With the transitions between bands, the lowest plasmon lies at 15.29 eV, where the mean ε₁ rises through zero and ε₂, with the free electrons' part, is 0.60.", "The mean ε₂ of the transitions between bands is already over 1 at 0.3 eV, the lowest energy that is looked at, so no onset is given. A clear window, in which it stays under 1 just above the plasmon, is looked for only where the plasmon lies under 5 eV.", "The absorption of a small sphere of it in water has no strong, clear peak between 0.5 and 5 eV, but rises to 100 μm² per μm³ by 5 eV. The sphere's plasmon needs ε₁ near −3.5 and a small ε₂."]}, "run_times": {"this_property": ["r²SCAN single point with independent-particle optics (10 atoms, 392 k-points, 148 bands, k·p interpolation between the k-points): 3.6 min on 4 vCPUs (Intel Xeon)."]}}